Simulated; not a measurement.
{"formula": "SrPaBr6", "space_group": "C2/c", "property": "relaxed structure and formation energy", "method": {"name": "r²SCAN+rVV10", "program": "dft", "known_error": "On compounds of Pa to Cm in our tests, with or without rVV10, it missed over 50 measured formation enthalpies by 0.07 to 0.08 eV per atom and 147 volumes by 2.2% on average. Its competing phases and elements may have used any of our builds. Put on one zero, their energies agreed within 0.13 meV per atom in nine of ten, but about one magnetic run in fifty ended in another state."}, "notes": ["The values with spin–orbit coupling rest on a further run, with no atom moved and the spins started along c. All the others leave it out. With Pa to Cm we haven't tested the coupling's effect on the formation energy against measurement, and it can differ much between functionals and between programs.", "The hull is built from a list of measured and predicted phases of these elements, in the same method. Most of those were relaxed by a learned potential and then loosely by DFT, which in a few left the potential's cell as it was.", "In our tests the cohesive energies of Th to Cm missed by up to 1 eV per atom.", "A label such as Br1 counts that element's sites, in the structure's order.", "Through its 6 Br, Sr shares edges with 3 Pa. Through its 6 Br, Pa shares edges with 3 Sr.", "Our list of phases has no other structure of this formula, so none was compared.", "Few compounds of Pa have been made, so a missing competing phase is likelier than usual.", "A partly filled 5f shell has several states in r²SCAN, and a calculation can end in one that is up to 0.1 eV per atom above the lowest, with another gap and another ranking of the magnetic orders.", "The moments on protactinium are the spins alone, without the orbital moment, which opposes the spin and is usually as large or larger. The real moments on protactinium, and their order, may be quite different, or they may vanish.", "Protactinium has no stable isotope, so this crystal is radioactive.", "With spin–orbit coupling a gap in r²SCAN+rVV10 is usually too narrow, so it needn't be nearer the real one than the gap without.", "r²SCAN+rVV10 can choose the wrong magnetic order, or give one to a crystal that really has none."], "caution": "Some of these results are doubtful; see the notes after them.", "values": {"formation_energy_eV_per_atom": -1.935, "energy_above_hull_meV_per_atom": 29, "cohesive_energy_eV_per_atom": 4.15, "band_gap_eV": 1.25, "gap_is_direct": true, "least_direct_gap_eV": 1.25, "density_g_per_cm3": 4.34, "volume_Å3_per_atom": 38.2, "magnetic_order": "ferromagnetic", "kind_of_order_is_decided_in_this_method": false, "net_moment_μB_per_formula_unit": 1.0, "formation_energy_with_spin_orbit_eV_per_atom": -1.931, "band_gap_with_spin_orbit_eV": 1.02, "dimensions_of_bonding": 2, "is_polar": false, "nearest_neighbours_Å": {"Pa–Br": 2.8, "Sr–Br": 3.03}, "neighbours": {"Sr": "6 Br (2 at 3.03 and 4 at 3.04 Å) [SrBr₆ octahedron, angles 80 to 97°]", "Pa": "6 Br (2 at 2.80, 2 at 2.81 and 2 at 2.82 Å) [PaBr₆ octahedron]", "Br1": "1 Pa at 2.81 Å and 1 Sr at 3.04 Å", "Br2": "1 Pa at 2.80 Å and 1 Sr at 3.03 Å", "Br3": "1 Pa at 2.82 Å and 1 Sr at 3.04 Å"}, "lowest_mixture_of_other_formulas": [{"formula": "PaBr4", "space_group": "I4_1/a", "share_of_atoms": 0.625, "formation_energy_eV_per_atom": -1.688, "structure_is_by_analogy": true}, {"formula": "SrBr2", "space_group": "P4/n", "share_of_atoms": 0.375, "formation_energy_eV_per_atom": -2.424, "structure_is_from": "the Materials Project"}], "energy_above_that_mixture_meV_per_atom": 29}, "structure": {"cell": {"a": 7.559, "b": 12.886, "c": 12.813, "beta": 101.65}, "sites": [["Sr", "4e", 0, 0.082, 0.25], ["Pa", "4e", 0, 0.417, 0.25], ["Br", "8f", 0.1068, 0.262, 0.1217], ["Br", "8f", 0.1138, 0.4265, 0.6265], ["Br", "8f", 0.1503, 0.0824, 0.6212]], "relaxed_in": "r²SCAN+rVV10", "before_relaxation": {"source": "a guess, made by putting other elements into another crystal's structure, and relaxing or resizing it with learned potentials", "space_group": "C2/c", "cell": {"a": 7.725, "b": 13.281, "c": 14.034, "beta": 101.89}, "sites": [["Sr", "4e", 0, 0.0839, 0.25], ["Pa", "4e", 0, 0.4182, 0.25], ["Br", "8f", 0.0913, 0.2638, 0.1322], ["Br", "8f", 0.1245, 0.4412, 0.6302], ["Br", "8f", 0.1632, 0.0661, 0.6269]]}}, "notes_on_the_results": {"notes": ["DFT reaches this structure both by itself and after a learned potential has taken the relaxation's first steps. No distortion of lower symmetry was looked for, except any that an order of spins or orbitals brings, so the crystal may be unstable against one.", "The lowest orders that were compared lie within 1 meV per magnetic atom of each other, so in this method the crystal would order only below about 10 K, if at all, unless other pairs of spins couple more strongly.", "The strongest bonds, judged by their lengths, form layers, and the shortest contact between those is Br–Br at 3.85 Å.", "The formation energy is relative to fcc Sr (ferromagnetic in r²SCAN+rVV10, unlike the real metal; the moments lower that metal by about 8 meV per Sr atom), tetragonal Pa and solid Br₂.", "The PaBr₄ in the mixture lies 4 meV per atom below a measured form, which is in space group I4_1/amd (COD 1527192).", "The magnetic order is undecided, since the lowest states are too close to rank with confidence.", "The band gap is direct, at a point near k = (0.53, 0, 0.03). Both edges of the gap belong to the majority spin. The valence bands are as high at Γ, to within 0.01 eV. r²SCAN puts the filled 5f levels of protactinium too high and the empty ones too low, so the real gap may be much wider than r²SCAN's, as it was by 1.5 to 2 eV in our tests of three dioxides. Here k is in the reciprocal axes of the conventional cell."]}, "run_times": {"relaxation_and_ground_state": ["The learned potential PET-MAD, first guess at the structure, which DFT may not use (16 atoms): 11 s on 4 vCPUs (Intel Xeon).", "r²SCAN+rVV10 single point, 17 runs (spin-polarised): from 7 s (32 atoms, 6 k-points, light settings) to 42 s (32 atoms, 8 k-points, light settings) on 16 vCPUs, summing to 3.3 min.", "r²SCAN+rVV10 single point, 5 runs (16 atoms, light settings): from 27 s (12 k-points) to 65 s (16 k-points, spin-polarised) on 4 vCPUs (Intel Xeon), summing to 4.0 min.", "r²SCAN+rVV10 relaxation, 5 runs (16 atoms, spin-polarised): from 13 s to 31 s (both of those: 63 k-points, 2 steps) on 16 vCPUs, summing to 97 s.", "r²SCAN+rVV10 single point with band energies, 3 runs (16 atoms, spin-polarised): from 14 s (12 k-points, bands at 17 k-points) to 19 s (63 k-points, bands at 31 k-points) on 16 vCPUs (AMD EPYC), summing to 50 s.", "r²SCAN+rVV10+SOC single point with band energies, 2 runs (16 atoms, 12 k-points): 37 s (bands at 17 k-points) and 72 s (with a search for the band edges over many further k-points) on 16 vCPUs (Intel Xeon).", "Together these used 2.3 vCPU-hours."]}}